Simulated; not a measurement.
{"formula": "BaMg4In2", "space_group": "R-3m", "property": "orbital make-up of the electronic states", "method": {"name": "r²SCAN, with Löwdin's projections of the states", "program": "our DFT code", "known_error": "In our tests on 61 crystals, our DFT code and VASP agreed within 0.05 eV on a centre and 1 point on a share nine times in ten, but another choice of orbitals often changes a share by 10 to 60% of itself, and typically moves a centre by 0.1 eV, or by 0.3 for an early metal's d and 0.7 for a metal's p."}, "notes": ["Our DFT code projects the states on free atoms' orbitals, made orthogonal by Löwdin's method, and our own script averages over energy, so counts and shares are approximate.", "A shell's centre is the mean energy of the middle 80% of its filled states, over all its element's atoms, and its marks are the means around their 10% and 90% points. Its count includes its share of the bonds, so a formally empty shell has one too.", "Energies are from the Fermi level, and states are counted down to −17 eV. A shell may have gaps between its marks, so its centre is a mean and needn't be a level. Weight in a distant band can pull a mark far out, and the centre too.", "Densities of states are of both spins, and are converged to about 5%, except beside narrow peaks and in dips. Those at the Fermi level are averaged over about 0.1 eV, so beside a steep edge they take in its tail.", "The rest of the states lies in shells that aren't named, such as most elements' outer s, or in no orbital, as between the atoms. Most metals' empty p shells aren't projected on, so their neighbours' counts and shares take in part of that weight.", "The empty d shell of Ba is projected on for the shares, and not for the counts.", "The d shell of Ba is wide enough to take in part of the neighbours' states, so its weight at the Fermi level can be too high.", "These states are calculated without spin–orbit coupling, which would split Ba 5p and In 5p."], "values": {"filled_shells": {"Ba 5p": {"electrons_per_atom": 6.0, "centre_eV": -13.92, "lower_mark_eV": -14.1, "upper_mark_eV": -13.8}, "In 5s": {"electrons_per_atom": 1.6, "centre_eV": -5.47, "lower_mark_eV": -6.9, "upper_mark_eV": -2.5}, "In 5p": {"electrons_per_atom": 3.7, "centre_eV": -1.7, "lower_mark_eV": -4.0, "upper_mark_eV": -0.4}}, "states_at_the_fermi_level_per_eV_per_atom": 0.4, "mean_states_per_eV_per_atom_in_ranges_from_the_fermi_level": {"−1.5 to 0 eV": 0.51, "−0.3 to 0 eV": 0.39, "0 to 0.3 eV": 0.39, "0 to 1.5 eV": 0.34}, "shares_at_the_fermi_level_percent": {"In 5p": 40, "Ba 5d": 28, "In 5s": 1, "the rest": 31}, "states_at_the_fermi_level_per_eV_per_atom_of_its_element": {"Ba 5d": 0.77, "In 5s": 0.019, "In 5p": 0.57}}, "structure": {"cell": {"a": 4.95, "c": 27.879}, "sites": [["Ba", "3a", 0, 0, 0], ["Mg", "6c", 0, 0, 0.1411], ["Mg", "6c", 0, 0, 0.436], ["In", "6c", 0, 0, 0.2497]], "relaxed_in": "r²SCAN", "starting_structure": "a calculated one from the Alexandria database"}, "ground_state": {"method": "r²SCAN", "program": "our DFT code", "energy_above_hull_meV_per_atom": 18, "magnetic_order": "none"}, "notes_on_the_results": {"notes": ["Within 1.5 eV of the Fermi level the density of states, per eV and atom and averaged over about 0.1 eV, is highest (0.74) at −0.70 eV. It stays above half of that from −1.83 to −0.33 eV, which reaches beyond those 1.5 eV. Within 1.5 eV of the Fermi level it is lowest (0.24) at +1.10 eV."]}, "run_times": {"this_property": ["Our DFT code, r²SCAN single point with density of states, 2 runs (7 atoms, 9×9×9 k-mesh, 16×16×16 k-mesh for the density of states): 20 to 22 s each on 16 vCPUs (AMD EPYC).", "Of these, the runs added for the analysis of the shells (methods run: r²SCAN) used 5.3 vCPU-minutes.", "Of these, the runs added for the analysis of the Fermi level (methods run: r²SCAN) used 5.9 vCPU-minutes.", "A calculation may also rest on runs that weren't added for it."]}}